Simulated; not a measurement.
{"formula": "BiCu2O2(AsO4)", "space_group": "Pnma", "property": "dielectric response", "method": {"name": "r²SCAN finite displacements for the vibrations and the Born charges, by forces and Berry phases, and HSE06 perturbation theory for the electronic permittivity, at 0 K, in its magnetic order and averaged over that order's domains", "program": "dft", "known_error": "In our tests of this method on magnetic insulators in which HSE06 gave a value, most of them with a U, the electronic permittivity was typically 5% from the measured one (12 crystals, whose mean errors reached 10%), and the static one typically 7% (15, many measured at room temperature, whose mean errors reached 21%)."}, "notes": ["Perturbation theory here doesn't take r²SCAN with spin, so the electronic permittivity is HSE06's, on the same structure.", "The indices and the reflectance, at normal incidence, hold well below the gap and above the vibrations, and the polarisability is by Clausius and Mossotti's relation. A single permittivity is a mean over directions, and the single index and the reflectance follow from the mean electronic permittivity. The principal indices are listed lowest first, and the birefringence is their spread.", "Tensors have x along a and y in the plane of a and b, and a Born tensor is that of the atom at its site's listed position, with a row for each direction of the field. An element's sites are numbered in the structure's order.", "The listed frequencies are harmonic, at Γ and transverse, with each degenerate set given once. Stability away from Γ wasn't calculated.", "The values leave out spin–orbit coupling.", "The remaining notes are on the crystal's structure and ground state.", "r²SCAN binds monovalent Cu in oxides too weakly against divalent Cu and the metal, by about 0.1 eV for each Cu atom in our test against measurement. So it makes Cu₂O unstable against CuO and Cu, though the real one is stable.", "r²SCAN can choose the wrong magnetic order, or give one to a crystal that really has none."], "caution": "Some of these results are doubtful; see the notes after them.", "values": {"static_permittivity": null, "electronic_permittivity": 4.38, "ionic_permittivity": null, "refractive_index": 2.09, "principal_refractive_indices": [2.032, 2.095, 2.148], "birefringence": 0.116, "reflectance_below_the_gap": 0.125, "electronic_polarisability_Å3_per_formula_unit": 15.7, "static_permittivity_tensor": null, "electronic_permittivity_tensor": [[4.13, 0, 0], [0, 4.61, 0], [0, 0, 4.39]], "born_charges_e": [{"site": "Bi", "mean": 4.37, "tensor": [[3.83, 0, -1.06], [0, 4.53, 0], [-0.03, 0, 4.76]]}, {"site": "Cu1", "mean": 1.91, "tensor": [[1.31, 0, -0.54], [0, 2.16, 0], [-0.46, 0, 2.27]]}, {"site": "Cu2", "mean": 1.83, "tensor": [[2.23, 0, -0.6], [0, 1.96, 0], [-0.56, 0, 1.3]]}, {"site": "As", "mean": 3.99, "tensor": [[3.69, 0, -0.8], [0, 4.39, 0], [-0.07, 0, 3.89]]}, {"site": "O1", "mean": -2.13, "tensor": [[-1.49, 0, 0.3], [0, -2.12, 0], [0.18, 0, -2.77]]}, {"site": "O2", "mean": -2.08, "tensor": [[-2.23, 0, -0.61], [0, -1.36, 0], [-0.89, 0, -2.66]]}, {"site": "O3", "mean": -1.99, "tensor": [[-1.85, 0.12, 0.3], [0.55, -2.26, 0.32], [-0.19, 0.29, -1.87]]}, {"site": "O4", "mean": -1.96, "tensor": [[-1.83, -0.52, 0], [-0.64, -2.52, -0.54], [0.09, -0.41, -1.53]]}], "infrared_active_frequencies_cm-1": [57, 61, 79, 79, 101, 112, 118, 131, 141, 146, 168, 170, 181, 190, 193, 219, 242, 243, 253, 260, 285, 293, 334, 336, 349, 365, 369, 371, 428, 451, 455, 481, 495, 506, 529, 533, 615, 617, 708, 791, 794, 830, 837, 859, 871], "permittivity_that_each_adds": null, "other_optical_frequencies_cm-1": [43, 59, 65, 80, 84, 90, 92, 94, 97, 112, 112, 114, 122, 123, 123, 129, 134, 143, 149, 151, 154, 170, 172, 192, 199, 213, 215, 237, 239, 242, 251, 260, 267, 270, 286, 293, 311, 328, 335, 336, 350, 350, 376, 378, 393, 408, 411, 412, 412, 413, 419, 432, 460, 468, 487, 494, 498, 508, 517, 520, 532, 606, 611, 707, 707, 708, 795, 807, 831, 841, 842, 845], "highest_polar_longitudinal_frequency_cm-1": 905}, "structure": {"cell": {"a": 12.181, "b": 5.248, "c": 7.774}, "sites": [["Bi", "4c", 0.0572, 0.25, 0.148], ["Cu", "4c", 0.1328, 0.25, 0.7252], ["Cu", "4c", 0.3034, 0.25, 0.4589], ["As", "4c", 0.3732, 0.25, 0.9828], ["O", "4c", 0.3775, 0.25, 0.7681], ["O", "4c", 0.4979, 0.25, 0.0714], ["O", "8d", 0.0894, 0.502, 0.8921], ["O", "8d", 0.2001, 0.0064, 0.5617]], "relaxed_in": "r²SCAN", "starting_structure": "a calculated one from the Materials Project"}, "ground_state": {"method": "r²SCAN", "program": "dft", "energy_above_hull_meV_per_atom": 18, "magnetic_order": "antiferromagnetic"}, "notes_on_the_results": {"notes": ["The static permittivity is too unsure to count as a result. It rests on a soft polar vibration, at about 61 cm⁻¹, which may need a finer k-mesh than this calculation has. As calculated, the static permittivity would be 11.0 along a, 31.1 along b and 12.0 along c, with a mean of 18.0. The lowest vibration that adds 0.1 or more is at 57 cm⁻¹ (kinetic energy 53% Bi, 19% O, 17% As and 11% Cu). The polar vibrations' mean frequency, weighted by what each adds and taken over inverse squares, is only roughly 80 cm⁻¹.", "The lowest optical vibration's kinetic energy is 89% Bi, and the highest one's 83% O and 16% As.", "Where the gap without exact exchange is narrow or closed, as it is here, HSE06's electronic permittivity can be far off.", "The structure's symmetry forbids piezoelectricity.", "For comparison, the crystal was relaxed again and calculated wholly in PBEsol, with a U of 7 eV on Cu. Its volume there is 0.6% smaller. Its gap on the k-mesh is then 1.63 eV. That gives a mean electronic permittivity of 5.62 and no firm static one, with the lowest vibration at 40 cm⁻¹. That relaxation, and any run in PBEsol with phonons or Berry phases, count in this record's times, but not in its values.", "The remaining notes are on the crystal's structure and ground state.", "In its magnetic order, a distortion shifts atoms by up to 0.02 Å, which is averaged out in the structure that is given.", "Without a U, the gap in r²SCAN of a compound with moments on an open d shell can be several times too narrow."]}, "run_times": {"this_property": ["r²SCAN finite-difference Γ-point phonons with their ground state (80 atoms, 24 k-points, spin-polarised): 3.2 h on 16 vCPUs (AMD EPYC).", "r²SCAN single point with Berry-phase polarisation, 61 runs (80 atoms, 48 k-points, spin-polarised): 1.9 to 7.3 min each on 16 vCPUs, summing to 4.6 h.", "HSE06 single point (80 atoms, 12 k-points, spin-polarised): 7.4 min on 16 vCPUs (AMD EPYC).", "HSE06 DFPT permittivity and Born charges with their ground state (80 atoms, 12 k-points, further k-points of its own for the field's response, spin-polarised): 57 min on 32 vCPUs (AMD EPYC).", "PBEsol+U single point, 3 runs (80 atoms, spin-polarised): from 25 s (12 k-points) to 52 s (48 k-points) on 16 vCPUs (AMD EPYC), summing to 1.9 min.", "PBEsol+U search for the lowest filling of the orbitals (80 atoms, 4 k-points, spin-polarised, light settings): 90 s on 4 vCPUs (AMD EPYC).", "PBEsol+U relaxation (80 atoms, 12 k-points, spin-polarised, 7 steps): 53 s on 16 vCPUs (AMD EPYC).", "PBEsol+U single point with band energies, 2 runs (80 atoms, 48 k-points, spin-polarised): 61 s (bands at 5 k-points) and 3.0 min (bands at 55 k-points) on 16 vCPUs (AMD EPYC).", "PBEsol+U DFPT Γ-point phonons, permittivity and Born charges with their ground state (80 atoms, 16 k-points, further k-points of its own for the field's response, spin-polarised): 33 min on 16 vCPUs (AMD EPYC).", "Together these used 169 vCPU-hours."]}}